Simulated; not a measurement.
{"formula": "Hf2Ru3In", "space_group": "P4/mmm", "property": "plasma frequency and Fermi velocity", "method": {"name": "r²SCAN", "program": "The DFT code and BoltzTraP2 26.3.1", "known_error": "In our tests on 28 metals, its plasma frequencies missed the measured ones by 13% in the median and were mostly too high, most of all in the magnets Fe and FeSn, at 1.7 and 2.6 times the measured."}, "notes": ["BoltzTraP2 interpolated the bands from 198 irreducible k-points. The sums over the Fermi surface are at 300 K, without spin–orbit coupling. The plasma frequency is Drude's, unscreened. All electrons are taken to have one mean free path λ, which isn't calculated. Correlations that make electrons heavier are left out."], "values": {"plasma_frequency_eV": 4.52, "rms_fermi_velocity_1e5_m_per_s": 6.03, "resistivity_times_mean_free_path_1e-16_ohm_m2": 15.4, "lowest_plasma_frequency_eV": 4.51, "highest_plasma_frequency_eV": 4.52, "resistivity_times_mean_free_path_along_best_axis_1e-16_ohm_m2": 13.9, "resistivity_times_mean_free_path_along_worst_axis_1e-16_ohm_m2": 16.2}, "structure": {"cell": {"a": 3.231, "c": 9.595}, "sites": [["Hf", "2g", 0, 0, 0.1701], ["Ru", "1c", 0.5, 0.5, 0], ["Ru", "2h", 0.5, 0.5, 0.329], ["In", "1b", 0, 0, 0.5]], "relaxed_in": "r²SCAN", "starting_structure": "a calculated one from the Alexandria database"}, "ground_state": {"method": "r²SCAN", "program": "dft", "energy_above_hull_meV_per_atom": 16, "magnetic_order": "none"}, "notes_on_the_results": {"notes": ["The plasma frequency is 4.52 eV in the ab plane and 4.51 along c, with a root mean square of 4.52. On their own k-mesh, these sums have 0.36 states per eV and atom at the Fermi level.", "The resistivity times λ is 16.2 × 10⁻¹⁶ Ω m² in the ab plane and 13.9 along c, with a harmonic mean of 15.4."]}, "run_times": {"this_property": ["r²SCAN single point with band energies, 3 runs (6 atoms, 432 k-points): from 16 s (bands at 84 k-points) to 30 s (bands at 320 k-points) on 4 vCPUs (AMD EPYC), summing to 64 s.", "BoltzTraP2, band interpolation and Boltzmann transport, 2 runs (6 atoms, 5 bands): 8 s (198 irreducible k-points) and 10 s (84 irreducible k-points) on 4 vCPUs (AMD EPYC).", "Together these used 5.5 vCPU-minutes."]}}